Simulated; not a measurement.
{"formula": "FeSeS", "space_group": "P2_13", "property": "relaxed structure and formation energy", "method": {"name": "r²SCAN", "program": "dft", "known_error": "On compounds other than oxides and halides in our tests, it missed measured formation enthalpies by 0.06 eV per atom and volumes by 1.6% on average. Its competing phases and elements may have used any of our builds. Put on one zero, their energies agreed within 0.13 meV per atom in nine of ten, but about one magnetic run in fifty ended in another state."}, "notes": ["A learned potential took the relaxation's first steps, and DFT finished it. No distortion of lower symmetry was looked for, except any that an order of spins or orbitals brings, so the crystal may be unstable against one.", "The hull is built from a list of measured and predicted phases of these elements, in the same method. Most of those were relaxed by a learned potential and then loosely by DFT, which in a few left the potential's cell as it was.", "In our tests the cohesive energies of 22 transition metals missed by 0.4 eV per atom on average, and a compound carries its elements' errors in proportion."], "caution": "Some of these results are doubtful; see the notes after them.", "values": {"formation_energy_eV_per_atom": -0.368, "energy_above_hull_meV_per_atom": 52, "cohesive_energy_eV_per_atom": 3.75, "band_gap_eV": 0.64, "gap_is_direct": false, "least_direct_gap_eV": 0.73, "density_g_per_cm3": 6.35, "volume_Å3_per_atom": 14.55, "magnetic_order": "none", "dimensions_of_bonding": 3, "is_polar": false, "nearest_neighbours_Å": {"Fe–S": 2.29, "Se–S": 2.31}, "neighbours": {"Fe": "3 S at 2.29 Å and 3 Se at 2.37 Å [FeS₃Se₃ octahedron, angles 85 to 97°]", "Se": "1 S at 2.31 Å and 3 Fe at 2.37 Å", "S": "3 Fe at 2.29 Å and 1 Se at 2.31 Å"}, "shortest_distances_of_other_pairs_Å": {"Fe–Fe": 3.88}, "lowest_mixture_of_other_formulas": [{"formula": "FeS2", "space_group": "Pnnm", "share_of_atoms": 0.5, "formation_energy_eV_per_atom": -0.518, "structure_is_from": "the Materials Project"}, {"formula": "Fe4Se5", "space_group": "P4/n", "share_of_atoms": 0.375, "formation_energy_eV_per_atom": -0.429, "structure_is_from": "our own calculations"}, {"formula": "Se", "share_of_atoms": 0.125}], "energy_above_that_mixture_meV_per_atom": 52}, "structure": {"cell": {"a": 5.589}, "sites": [["Fe", "4a", 0.2589, 0.2589, 0.2589], ["Se", "4a", 0.629, 0.629, 0.629], ["S", "4a", 0.8677, 0.8677, 0.8677]], "relaxed_in": "r²SCAN", "before_relaxation": {"source": "a calculated one from the Open Quantum Materials Database", "space_group": "P2_13", "cell": {"a": 5.587}, "sites": [["Fe", "4a", 0.2598, 0.2598, 0.2598], ["Se", "4a", 0.6266, 0.6266, 0.6266], ["S", "4a", 0.8703, 0.8703, 0.8703]]}}, "notes_on_the_results": {"notes": ["With a gap as narrow as this crystal's, r²SCAN can put the wrong valley lowest, as it does in Ge.", "Through its 3 S, Fe shares corners with 6 Fe (Fe–S–Fe 116°). That count leaves out Se.", "The formation energy is relative to ferromagnetic bcc Fe, trigonal Se and orthorhombic S₈.", "Another structure of this formula, one from Alexandria in space group P2_1/c, lies 25 meV per atom below the crystal. That structure has a formation energy of −0.393 eV per atom and 14.9 Å³ per atom, and is listed with 12 atoms in its primitive cell. On its own mesh of k-points, that structure's gap is 1.1 eV in r²SCAN.", "The FeS₂ in the mixture lies 11 meV per atom below its usual form, which is in space group Pa-3 (COD 7700358).", "No lower state came from starting with parallel or opposed spins.", "The band gap is indirect, from a point near k = (0.45, 0, 0) to Γ. The least direct gap lies at Γ. Here k is in the reciprocal axes of the conventional cell.", "At its size, the gap in r²SCAN is typically 20 to 40% too narrow, by our tests, and can be under half the real one."]}, "run_times": {"relaxation_and_ground_state": ["The learned potential PET-OMat, first guess at the structure, which DFT may not use (12 atoms): 7 s on 4 vCPUs (Intel Xeon).", "r²SCAN single point, 7 runs (12 atoms): from 11 s (5×5×5 k-mesh, light settings) to 49 s (250 k-points, spin-polarised, light settings) on 4 vCPUs (Intel Xeon), summing to 3.0 min.", "r²SCAN single point, 4 runs (spin-polarised, light settings): from 25 s (24 atoms, 128 k-points) to 47 s (24 atoms, 5×5×5 k-mesh) on 16 vCPUs, summing to 2.3 min.", "r²SCAN relaxation (12 atoms, 108 k-points, 6 steps): 27 s on 4 vCPUs (Intel Xeon).", "r²SCAN single point with band energies, 3 runs (12 atoms, 128 k-points): from 17 s (bands at 7 k-points) to 37 s (bands at 59 k-points) on 4 vCPUs (Intel Xeon), summing to 74 s.", "Together these used 56 vCPU-minutes."]}}